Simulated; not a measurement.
{"formula": "C2H6N10", "space_group": "P-1", "property": "Bader charges", "method": {"name": "r²SCAN+rVV10, with Bader's analysis of the density", "program": "our DFT code", "known_error": "In our tests on over 100 crystals, our DFT code's and VASP's mean charges of an element differed by 0.01 e in the median, and by about 0.3 e at most, in perchlorates, where our DFT code's match a calculation with all the electrons."}, "notes": ["Sites are numbered by element in the order of the structure's list, and are given only where an element's atoms differ by 0.05 e or more.", "A Bader charge is not an oxidation state: in a salt it's usually smaller, and in an alloy it also counts how the atoms share the space.", "Our own script averages the atoms' charges, and gives any maximum of the density on a bond between two like atoms of a non-metal or metalloid to those atoms.", "The remaining notes are on the crystal's structure and ground state.", "In a crystal of molecules, the gap in r²SCAN+rVV10 was typically 35 to 45% narrower than by G₀W₀ in our tests."], "structure": {"cell": {"a": 5.157, "b": 7.071, "c": 9.94, "alpha": 102.67, "beta": 102.41, "gamma": 102.61}, "sites": [["C", "2i", 0.0851, 0.2402, 0.1645], ["C", "2i", 0.1705, 0.9144, 0.7195], ["H", "2i", 0.2501, 0.8661, 0.0253], ["H", "2i", 0.2291, 0.9662, 0.6333], ["H", "2i", 0.2683, 0.3747, 0.0359], ["H", "2i", 0.2787, 0.3749, 0.4915], ["H", "2i", 0.3831, 0.1703, 0.4406], ["H", "2i", 0.4769, 0.4163, 0.2123], ["N", "2i", 0.0876, 0.2057, 0.2939], ["N", "2i", 0.0863, 0.6988, 0.3844], ["N", "2i", 0.0999, 0.3593, 0.8393], ["N", "2i", 0.1357, 0.4049, 0.7217], ["N", "2i", 0.1433, 0.7725, 0.1937], ["N", "2i", 0.1689, 0.8594, 0.9202], ["N", "2i", 0.2594, 0.8091, 0.3323], ["N", "2i", 0.2938, 0.3504, 0.1349], ["N", "2i", 0.323, 0.2856, 0.4094], ["N", "2i", 0.3294, 0.956, 0.8482]], "relaxed_in": "r²SCAN+rVV10", "starting_structure": "a measured one from the Crystallography Open Database"}, "values": {"mean_charges_e": {"C": 1.43, "H": 0.44, "N": -0.55}, "charges_of_unlike_sites_e": {"C1": 1.75, "C2": 1.1, "H1": 0.55, "H2": 0.17, "H3": 0.52, "H4": 0.44, "H5": 0.43, "H6": 0.52, "N1": -0.95, "N2": -0.16, "N3": -0.18, "N4": -0.18, "N5": -0.16, "N6": -0.91, "N7": -0.17, "N8": -1.34, "N9": -0.69, "N10": -0.76}, "mean_basin_volumes_Å3": {"C": 6.2, "H": 3.4, "N": 13.3}}, "ground_state": {"method": "r²SCAN+rVV10", "program": "our DFT code", "energy_above_hull_meV_per_atom": 287, "magnetic_order": "none"}, "notes_on_the_results": {"notes": ["The remaining notes are on the crystal's structure and ground state.", "Its volume ends 5% smaller than in the measured structure from which it began. The calculation leaves out thermal and zero-point expansion."]}, "run_times": {"this_property": ["Our DFT code, r²SCAN+rVV10 single point with Bader charges (36 atoms, 140 k-points): 35 s on 16 vCPUs (Intel Xeon)."]}}